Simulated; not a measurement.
{"material": "amorphous SiO₂/largely crystalline HfO₂ with an oxide layer of 75% W and 25% Ce", "family": "dipole layers between amorphous silica and largely crystalline hafnia", "design": {"dopant": "W", "codopant": "Ce", "share": 25}, "added_cations_1e14_per_cm2": {"Ce": 1.81, "W": 5.44}, "method": "Learned potentials made this structure. NEP89 quenched the two films, and PET-MAD relaxed them, and then, with every mass set to 25 u, melted the middle of the stack at 5000 K, held it at 3200 K for 4.5 ps, cooled it to 1400 K in 9 ps and then to 100 K, and relaxed it. r²SCAN at 500 eV (PAW, Γ point, dipole correction) then relaxed it for up to 12 steps, towards 0.12 eV/Å. Atoms tagged 0 stayed where the potentials put them, and those tagged 2 moved as one body. The undoped stacks' and crystalline oxides' values were calculated beforehand in the DFT code, with the same PAW files. A threshold shift is the vacuum step of a blank, which is the same stack with a layer of HfO₂, less this stack's.", "check_against_measurements": "This method missed its check: for six elements, differences between mean shifts were 0.32 V off, where 0.25 was allowed and predicting no change gives 0.44. That supports a large change's direction, and not its size. The other quantities are unchecked. No measured shift was compared for Ce. No measured shift was compared for W.", "limits": "There is no silicon channel, gate metal or fixed charge, and the layer was put at the interface by hand. The potentials have no explicit long-range electrostatics. PET-MAD's energies favour large dipoles more than r²SCAN's do, so it probably exaggerates differences between layers. The slab's free faces can set its gap. The melt's height is fixed by an assumed volume for each oxide, which the added thickness mostly repeats.", "note": "This is one small glass. Its step scatters from glass to glass by 0.6 to 1.2 V, depending on the layer, so only the mean of many is a prediction. A state's shares are as the DFT code divides it among the atoms, and another division would give other shares.", "zero_of_the_shifts": "The blank only adds HfO₂ to HfO₂, which should shift nothing, yet its vacuum step lies 0.26 ± 0.05 V from that of the stack with no layer, for an unknown cause. So the zero of these shifts is unsure by about that much, and those from the blank were mostly more negative than the measured ones.", "threshold_shift_of_all_cells_V": {"mean": -0.38, "standard_error": 0.066, "cells": 123, "mean_from_the_stack_with_no_layer": -0.108}, "r2SCAN": {"vacuum_step_hafnia_less_silica_eV": -1.112, "slab_gap_eV": 1.706, "highest_filled_state_shares": {"Si": 0.0, "O": 0.71, "Hf": 0.01, "W": 0.01, "Ce": 0.27}, "lowest_empty_state_shares": {"Si": 0.0, "O": 0.07, "Hf": 0.01, "W": 0.0, "Ce": 0.92}, "threshold_shift_V": -0.8, "largest_force_left_eV_per_angstrom": 0.101, "dopants": {"Ce": {"effective_coordination_number": 4.28, "oxygen_bond_angstrom": 2.101, "share_of_its_oxygens_on_Si": 0.0, "share_of_its_oxygens_on_Hf": 0.78}, "W": {"effective_coordination_number": 4.14, "oxygen_bond_angstrom": 1.812, "share_of_its_oxygens_on_Si": 0.13, "share_of_its_oxygens_on_Hf": 0.35}}, "Si_O_Si_bridges": 46, "oxygens_on_one_Si": 4, "O_O_bonds": 0}, "structure_from_the_learned_potentials": {"cell_angstrom": [10.5, 10.5, 30.0], "elements": "Si Si O O O O Si Si O Si Si Si O O Si O O O O O Si Si Si O Si Si O O Si Si O Si O O O O O Si Si O O O O O O O O O O O Si O Si O O O Si O O O Si O O O O O O O O Si Si O O O O O O O O Hf Hf O Hf Hf O O Hf O O Hf Hf O O O Hf O O O O O O O Hf O O Hf Hf Hf Hf O O Hf Hf O O O Hf Hf O O O O O O Hf O O Hf Hf O O O O Hf O O Hf O O O Hf O Hf O O W O W O O W Ce O O O O O O O O W O O W Ce O O O O W O O O O", "tags": "010100010111011111010101011000001110111100011011101101011010000110011010122222112222222112211212121211111112222112212221112122121212211111221111111111111111111111111111111111", "positions_angstrom": [[0.085, 1.847, 6.077], [1.005, 8.06, 9.016], [5.733, 1.923, 8.739], [1.216, 2.412, 10.945], [9.48, 2.924, 5.445], [9.494, 8.159, 6.016], [8.336, 3.964, 6.072], [10.428, 8.544, 11.452], [6.788, 7.422, 5.787], [2.835, 2.431, 11.064], [6.926, 1.856, 9.848], [3.865, 10.456, 12.476], [6.843, 3.628, 5.498], [3.047, 6.749, 11.37], [4.404, 7.613, 11.119], [3.171, 3.271, 12.45], [5.688, 6.803, 11.652], [9.888, 9.484, 12.635], [8.656, 5.58, 5.968], [7.945, 7.587, 12.756], [0.212, 9.227, 6.368], [0.166, 3.653, 10.991], [4.4, 2.756, 8.344], [9.454, 3.445, 12.04], [8.275, 7.118, 6.448], [8.872, 7.166, 9.48], [1.156, 8.877, 10.433], [4.267, 8.167, 5.005], [3.259, 9.254, 5.755], [3.869, 7.798, 8.124], [1.657, 8.867, 5.644], [5.261, 3.991, 5.759], [2.838, 7.963, 19.326], [8.011, 6.2, 10.442], [0.501, 7.22, 12.233], [4.216, 2.88, 5.134], [4.256, 9.024, 11.884], [6.654, 0.852, 12.617], [7.242, 6.425, 11.881], [3.586, 3.068, 9.745], [1.594, 2.156, 5.527], [10.28, 0.24, 5.88], [2.362, 7.375, 8.552], [4.655, 7.9, 9.533], [3.277, 0.894, 11.29], [8.092, 7.309, 8.069], [8.383, 1.563, 9.173], [1.873, 9.173, 16.185], [7.125, 3.275, 10.628], [3.715, 9.208, 7.326], [7.814, 3.521, 12.1], [9.128, 8.47, 10.432], [5.203, 6.975, 5.684], [7.35, 4.978, 12.59], [8.313, 3.641, 7.653], [7.468, 10.153, 13.291], [8.529, 8.956, 13.421], [0.012, 2.103, 7.678], [10.434, 6.815, 9.113], [4.516, 6.73, 7.124], [3.172, 1.799, 5.804], [5.078, 5.465, 5.059], [3.427, 1.845, 7.415], [1.095, 4.937, 11.255], [9.981, 3.787, 9.556], [3.462, 0.288, 5.248], [4.916, 3.97, 7.371], [5.122, 0.726, 13.12], [6.64, 0.725, 10.979], [9.313, 2.744, 8.546], [1.72, 6.168, 12.081], [0.502, 9.185, 7.986], [2.874, 6.878, 16.977], [4.319, 4.244, 23.182], [1.843, 2.489, 24.94], [4.652, 5.994, 24.994], [9.902, 2.487, 24.994], [1.843, 5.992, 24.94], [8.668, 6.1, 17.592], [9.387, 5.881, 19.579], [3.209, 9.491, 23.467], [7.092, 9.493, 24.938], [5.797, 7.74, 24.568], [0.545, 4.236, 24.569], [4.319, 0.742, 23.183], [1.791, 7.742, 22.981], [0.544, 7.738, 24.568], [8.15, 5.937, 21.277], [0.346, 0.784, 15.853], [0.548, 0.737, 24.57], [8.46, 9.49, 23.466], [10.305, 8.907, 17.751], [8.438, 7.814, 19.506], [9.572, 0.738, 23.182], [6.772, 4.187, 20.857], [7.042, 7.738, 22.981], [0.18, 6.899, 16.125], [1.843, 9.489, 24.94], [6.684, 7.827, 16.357], [7.093, 5.993, 24.941], [0.147, 0.827, 19.305], [0.393, 9.312, 20.741], [6.859, 7.741, 20.829], [2.946, 2.47, 21.344], [7.349, 2.213, 17.021], [1.562, 7.655, 20.89], [1.514, 4.272, 20.894], [3.208, 5.993, 23.467], [5.794, 0.74, 24.569], [4.651, 9.49, 24.994], [7.089, 2.489, 24.939], [4.117, 2.474, 19.695], [8.689, 7.948, 16.719], [9.902, 5.988, 24.992], [1.792, 4.24, 22.984], [2.92, 9.497, 21.334], [8.458, 2.487, 23.468], [8.459, 5.988, 23.466], [4.649, 2.494, 24.995], [8.191, 9.608, 21.285], [5.607, 2.405, 21.085], [8.091, 0.937, 19.355], [9.569, 4.236, 23.183], [8.206, 2.524, 21.334], [3.209, 2.493, 23.466], [7.041, 0.74, 22.982], [2.871, 4.052, 19.338], [5.794, 4.242, 24.57], [9.562, 2.543, 19.631], [7.039, 4.242, 22.984], [0.45, 2.472, 21.14], [1.792, 0.743, 22.982], [9.57, 7.739, 23.18], [4.182, 9.461, 19.524], [5.659, 9.607, 20.955], [2.903, 5.973, 21.268], [6.832, 0.764, 20.94], [2.18, 5.558, 13.532], [4.32, 7.742, 23.18], [9.902, 9.488, 24.993], [1.548, 0.672, 20.84], [0.336, 6.047, 21.174], [9.348, 9.728, 19.431], [5.502, 0.803, 18.864], [5.121, 5.908, 17.222], [6.731, 0.624, 17.419], [1.701, 2.136, 14.388], [4.894, 7.639, 16.476], [4.022, 3.889, 15.055], [7.182, 5.006, 15.27], [0.123, 2.694, 15.811], [7.072, 4.563, 17.004], [9.968, 2.795, 17.459], [5.512, 7.791, 19.303], [8.106, 4.179, 19.321], [7.259, 2.301, 13.019], [3.199, 1.071, 16.349], [9.293, 3.013, 14.818], [4.363, 9.105, 17.423], [5.698, 5.926, 20.961], [2.588, 3.844, 14.171], [8.938, 8.649, 14.926], [2.77, 10.265, 13.691], [1.258, 7.62, 17.266], [4.201, 5.935, 19.304], [7.959, 9.744, 17.577], [0.697, 6.842, 18.857], [3.008, 0.738, 19.399], [5.48, 3.984, 19.129], [2.085, 0.264, 15.354], [1.273, 4.166, 15.594], [5.903, 0.228, 15.992], [0.128, 4.261, 19.417], [4.376, 7.748, 14.852]]}, "structure_after_r2SCAN": {"cell_angstrom": [10.5, 10.5, 30.0], "elements": "Si Si O O O O Si Si O Si Si Si O O Si O O O O O Si Si Si O Si Si O O Si Si O Si O O O O O Si Si O O O O O O O O O O O Si O Si O O O Si O O O Si O O O O O O O O Si Si O O O O O O O O Hf Hf O Hf Hf O O Hf O O Hf Hf O O O Hf O O O O O O O Hf O O Hf Hf Hf Hf O O Hf Hf O O O Hf Hf O O O O O O Hf O O Hf Hf O O O O Hf O O Hf O O O Hf O Hf O O W O W O O W Ce O O O O O O O O W O O W Ce O O O O W O O O O", "tags": "010100010111011111010101011000001110111100011011101101011010000110011010122222112222222112211212121211111112222112212221112122121212211111221111111111111111111111111111111111", "positions_angstrom": [[0.085, 1.847, 6.077], [1.009, 8.066, 9.013], [5.733, 1.923, 8.739], [1.242, 2.47, 10.974], [9.48, 2.924, 5.445], [9.494, 8.159, 6.016], [8.336, 3.964, 6.072], [10.43, 8.6, 11.422], [6.788, 7.422, 5.787], [2.862, 2.498, 11.054], [6.921, 1.877, 9.86], [3.886, 10.512, 12.446], [6.843, 3.628, 5.498], [3.051, 6.795, 11.34], [4.416, 7.655, 11.11], [3.246, 3.369, 12.406], [5.701, 6.863, 11.666], [9.889, 9.563, 12.58], [8.656, 5.58, 5.968], [7.977, 7.639, 12.758], [0.212, 9.227, 6.368], [0.17, 3.691, 10.994], [4.4, 2.756, 8.344], [9.445, 3.489, 12.031], [8.275, 7.118, 6.448], [8.873, 7.186, 9.482], [1.166, 8.911, 10.41], [4.267, 8.167, 5.005], [3.259, 9.254, 5.755], [3.869, 7.798, 8.124], [1.657, 8.867, 5.644], [5.261, 3.991, 5.759], [3.028, 8.162, 19.311], [8.026, 6.236, 10.471], [0.51, 7.287, 12.22], [4.216, 2.88, 5.134], [4.253, 9.076, 11.853], [6.671, 0.888, 12.644], [7.252, 6.471, 11.907], [3.588, 3.124, 9.723], [1.594, 2.156, 5.527], [10.28, 0.24, 5.88], [2.362, 7.375, 8.552], [4.668, 7.918, 9.521], [3.334, 0.969, 11.263], [8.092, 7.309, 8.069], [8.38, 1.58, 9.192], [2.044, 9.325, 16.186], [7.106, 3.301, 10.636], [3.715, 9.208, 7.326], [7.808, 3.563, 12.099], [9.132, 8.512, 10.399], [5.203, 6.975, 5.684], [7.33, 5.013, 12.605], [8.313, 3.641, 7.653], [7.488, 10.192, 13.321], [8.57, 9.009, 13.413], [0.012, 2.103, 7.678], [10.436, 6.824, 9.126], [4.516, 6.73, 7.124], [3.172, 1.799, 5.804], [5.078, 5.465, 5.059], [3.427, 1.845, 7.415], [1.078, 4.99, 11.27], [9.994, 3.788, 9.55], [3.462, 0.288, 5.248], [4.916, 3.97, 7.371], [5.136, 0.753, 13.138], [6.648, 0.757, 11.006], [9.313, 2.744, 8.546], [1.722, 6.233, 12.062], [0.502, 9.185, 7.986], [3.15, 7.08, 16.99], [4.536, 4.422, 23.19], [2.059, 2.666, 24.947], [4.868, 6.171, 25.001], [10.118, 2.664, 25.002], [2.059, 6.169, 24.948], [8.947, 6.281, 17.634], [9.604, 6.044, 19.602], [3.425, 9.668, 23.474], [7.308, 9.67, 24.946], [6.013, 7.917, 24.576], [0.762, 4.414, 24.577], [4.536, 0.919, 23.19], [2.008, 7.919, 22.989], [0.761, 7.915, 24.576], [8.366, 6.12, 21.29], [0.426, 0.93, 15.786], [0.764, 0.915, 24.577], [8.676, 9.667, 23.474], [10.561, 9.015, 17.793], [8.631, 7.995, 19.497], [9.788, 0.916, 23.189], [6.986, 4.364, 20.852], [7.258, 7.915, 22.989], [0.446, 7.037, 16.131], [2.059, 9.667, 24.947], [6.903, 8.101, 16.543], [7.31, 6.17, 24.949], [0.363, 0.993, 19.332], [0.62, 9.47, 20.741], [7.058, 7.911, 20.826], [3.172, 2.649, 21.354], [7.564, 2.459, 17.07], [1.786, 7.818, 20.902], [1.739, 4.444, 20.905], [3.424, 6.171, 23.474], [6.011, 0.918, 24.577], [4.867, 9.668, 25.001], [7.306, 2.667, 24.946], [4.341, 2.651, 19.708], [8.913, 8.109, 16.725], [10.119, 6.165, 24.999], [2.008, 4.418, 22.991], [3.145, 9.672, 21.341], [8.675, 2.665, 23.475], [8.675, 6.166, 23.474], [4.865, 2.671, 25.002], [8.422, 9.793, 21.291], [5.826, 2.573, 21.104], [8.307, 1.11, 19.367], [9.786, 4.414, 23.19], [8.424, 2.699, 21.342], [3.425, 2.67, 23.474], [7.258, 0.917, 22.99], [3.082, 4.216, 19.343], [6.01, 4.419, 24.578], [9.779, 2.713, 19.667], [7.255, 4.419, 22.991], [0.676, 2.636, 21.16], [2.008, 0.92, 22.989], [9.786, 7.917, 23.187], [4.39, 9.639, 19.519], [5.881, 9.774, 20.956], [3.131, 6.15, 21.26], [7.047, 0.935, 20.953], [2.228, 5.656, 13.512], [4.537, 7.92, 23.188], [10.118, 9.665, 25.001], [1.771, 0.838, 20.847], [0.553, 6.224, 21.2], [9.566, 9.899, 19.448], [5.745, 0.973, 18.872], [5.387, 6.088, 17.218], [7.012, 0.838, 17.449], [1.757, 2.295, 14.316], [5.116, 7.859, 16.523], [4.192, 4.019, 14.952], [7.599, 5.631, 15.294], [0.282, 2.858, 15.813], [7.369, 4.837, 16.9], [10.236, 2.932, 17.491], [5.704, 7.966, 19.292], [8.327, 4.362, 19.325], [7.279, 2.342, 13.037], [3.299, 1.242, 16.221], [9.405, 3.304, 14.924], [4.536, 9.333, 17.431], [5.921, 6.11, 20.943], [2.713, 3.963, 14.134], [9.075, 8.725, 14.895], [2.749, 10.349, 13.623], [1.494, 7.749, 17.301], [4.413, 6.089, 19.275], [8.306, 9.998, 17.542], [0.963, 6.926, 18.867], [3.226, 0.919, 19.407], [5.679, 4.17, 19.163], [2.157, 0.384, 15.305], [1.5, 4.279, 15.643], [6.164, 0.435, 16.036], [0.341, 4.423, 19.451], [4.698, 7.984, 14.872]]}, "run_times": ["melt and quench of 2 cells with the learned potential PET-MAD, 64 runs (174 atoms): 2,205 to 5,605 s each on 4 vCPUs (AMD EPYC, Intel Xeon).", "r²SCAN relaxation, 128 runs (174 atoms): 479 to 16,549 s each on 16 vCPUs (AMD EPYC, Intel Xeon).", "HSE06 single point, 4 runs (174 atoms): 662 to 1,140 s each on 16 vCPUs (AMD EPYC, Intel Xeon)."]}